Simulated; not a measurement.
{"formula": "Li4Y3SbS8", "space_group": "R-3m", "property": "band gap", "method": {"name": "HSE06, without phonons or spin–orbit coupling, but for the values that name the coupling", "program": "dft", "known_error": "In our tests on 150 semiconductors to which it gave 1 to 4 eV, HSE06 missed the measured gap by 0.3 eV on average, and was up to about 1 eV too narrow in ionic ones."}, "notes": ["Whether the gap is direct is left open, since the calculated cell is nearly 4 copies of a smaller one, whose bands it folds together.", "The change that spin–orbit coupling makes to the gap is from HSE06 made self-consistent with it."], "structure": {"cell": {"a": 7.823, "c": 18.525}, "sites": [["Li", "3a", 0, 0, 0], ["Li", "9e", 0.5, 0, 0], ["Y", "9d", 0.5, 0, 0.5], ["Sb", "3b", 0, 0, 0.5], ["S", "6c", 0, 0, 0.2498], ["S", "18h", 0.1666, 0.8334, 0.0832]], "relaxed_in": "r²SCAN", "starting_structure": "a calculated one from the Alexandria database"}, "values": {"band_gap_eV": 2.3, "gap_type": null, "least_direct_gap_eV": null, "band_gap_with_spin_orbit_eV": 2.29}, "ground_state": {"method": "r²SCAN", "program": "dft", "energy_above_hull_meV_per_atom": 14, "band_gap_eV": 1.89, "band_gap_with_spin_orbit_eV": 1.88, "magnetic_order": "none"}, "run_times": {"this_property": ["HSE06 single point with band energies (16 atoms, 3×3×3 k-mesh, bands at 3 k-points): 32 s on 16 vCPUs (Intel Xeon).", "HSE06 single point (16 atoms, 16 k-points): 6 s on 16 vCPUs (AMD EPYC).", "HSE06+SOC single point (16 atoms, 16 k-points): 82 s on 16 vCPUs (Intel Xeon).", "Together these used 32 vCPU-minutes."]}}